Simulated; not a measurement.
{"formula": "MgSeO4", "space_group": "Pnma", "property": "point defect", "of": {"defect": "Cl on O's site", "site": ["O", "4c", 0.1219, 0.25, 0.7941]}, "method": {"name": "HSE06 supercell at one k-point, with the atoms held where r²SCAN left them after a search in PBEsol, and corrected for its size", "program": "VASP 6.6.1, with our DFT code for the band gap and the permittivities, and pydefect 0.10.1 for the correction"}, "notes": ["Only the nearest neighbours are listed, so longer bonds may be left out.", "The remaining notes are on the crystal's structure and ground state.", "The gap in r²SCAN is typically 20 to 30% too narrow, by our tests."], "caution": "Some of these results are doubtful; see the notes after them.", "values": {"host_band_gap_eV": 5.63, "stable_charges": [1, -1], "transition_levels": [{"charges": "+1/-1", "above_valence_band_eV": 3.06, "below_conduction_band_eV": 2.57}]}, "structure": {"cell": {"a": 9.035, "b": 6.712, "c": 4.918}, "sites": [["Mg", "4a", 0, 0, 0], ["Se", "4c", 0.1808, 0.25, 0.4756], ["O", "4c", 0.1219, 0.25, 0.7941], ["O", "4c", 0.3644, 0.25, 0.4444], ["O", "8d", 0.1247, 0.0467, 0.3281]], "relaxed_in": "r²SCAN", "starting_structure": "a calculated one from the Materials Project"}, "ground_state": {"method": "r²SCAN", "program": "our DFT code", "energy_above_hull_meV_per_atom": 0, "magnetic_order": "none"}, "notes_on_the_results": {"notes": ["Charges from +1 to −1 were calculated, in a supercell of 96 atoms whose images lie 11.3 Å apart. There, at one mean-value k-point, away from Γ, VASP relaxed 13 defect structures with PBEsol, and then, with r²SCAN, the best at each charge that the defect held. A relaxation stops, often at its first step in the second functional, once it is predicted to gain under 4 meV more in the first or 8 meV in the second, and that gain is counted. One that runs out of steps may have up to 50 meV left. The size correction (after Kumagai and Oba) uses a static permittivity of 7.2 to 8.5 by axis. Of three sites it is on the one that is lowest at a charge of +1, by 0.25 and 0.49 eV in PBEsol. Its other charges were started only there, and on another site its levels may differ.", "VASP then ran HSE06 on three of the defect's structures and on the perfect cell, with the atoms held. Those are the states that were stable in r²SCAN or might become so, and the hybrid hasn't tested any other charge. The valence-band top is the perfect cell's highest level, moved by r²SCAN's step from its k-point to the true top, and the gap of 5.6 eV is HSE06's by our DFT code.", "As the Fermi level rises through the gap, the defect's charge goes from +1 to −1. (+1/−1) lies 3.06 eV above the valence-band top and 2.57 eV below the conduction-band bottom. It takes more than one electron at once (negative U), and there the charge 0 lies 0.18 eV higher.", "Counting from the valence-band top, the study from r²SCAN's energies, in the same gap, has (+1/−1) at 3.00 eV.", "At a charge of +1, it has 1 Se at 2.14 Å and 2 Mg at 2.69 Å, where O had 1 Se at 1.65 Å and 2 Mg at 2.25 Å, and lies 0.4 Å off the site. At a charge of −1, it has 2 Mg at 2.34 Å, where O had 1 Se at 1.65 Å and 2 Mg at 2.25 Å (of which 1 Se is now 3.40 Å away), and one Se atom has moved 1.7 Å away from the defect's site.", "HSE06 often makes so wide a gap too narrow, by a few tenths of an eV or, in the widest, by over 2 eV, so levels may lie further from one edge or both than is given, and one just inside the true gap may be missed.", "Another form of this crystal is 2 meV per atom lower, so this one may be unstable to a distortion that this supercell can't hold."], "on_the_method": {"known_error": "Twenty donors' levels were 0.13 eV from measured ones on average, but the eight deeper than 0.1 eV were 0.3 off and the worst 1.2."}}, "run_times": {"this_property": ["Our DFT code, r²SCAN single point (24 atoms, 36 k-points): 13 s on 4 vCPUs (AMD EPYC).", "Our DFT code, HSE06 single point with band energies (24 atoms, 16 k-points, bands at 2 k-points): 80 s on 16 vCPUs (AMD EPYC).", "Our DFT code, r²SCAN single point with band energies (24 atoms, 90 k-points, bands at 4 k-points): 21 s on 4 vCPUs (AMD EPYC).", "Our DFT code, r²SCAN DFPT Γ-point phonons, permittivity and Born charges with their ground state (24 atoms, 36 k-points, further k-points of its own for the field's response): 57 s on 16 vCPUs (AMD EPYC).", "pydefect, finite-size charge corrections, 14 runs: 2 to 4 s each on 4 vCPUs, summing to 40 s.", "Its runs, timed or not, include those on the perfect crystal, and the semilocal search for the defect's structures."]}}